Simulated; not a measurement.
{"formula": "Ta6Rh5Pt", "space_group": "Immm", "property": "optical response and colour of a metal", "method": {"name": "r²SCAN", "program": "dft", "known_error": "In our tests on 21 metals, its reflectance near 633 nm missed the measured one by 4 percentage points in the median, but by 19 to 28 in copper, TiN and AuAl₂, and in an earlier test by 38 in VN."}, "notes": ["The spectrum is that of independent particles, without local fields or spin–orbit coupling. The free electrons' damping isn't calculated, but taken as 0.1 eV. The transitions between bands are smeared by 0.1 eV, and their lifetimes, which would smooth peaks and dips, are left out.", "A reflectance is a flat surface's at normal incidence, and the colour is that of its mirror reflection in daylight. They and ε are means over polarisations. The film is free-standing and has that mean ε, and the sunlight is AM1.5G. The sphere is far smaller than the wavelength, and a value for a range is a mean over photon energy. The dip is the lowest clear local minimum from 390 to 750 nm, and its place is only rough.", "The lowest plasmon is taken as the first energy at which ε₁ rises through zero with an ε₂ under 2, or under 5 if that zero is sharp. The strongest peak of energy loss can lie far higher. Over 8 eV ε₁ often grazes zero, so the plasmon can be many eV wide, and another zero could have counted. Its energy hasn't been tested against measurement."], "structure": {"cell": {"a": 4.018, "b": 7.767, "c": 12.061}, "sites": [["Ta", "4g", 0, 0.2448, 0], ["Ta", "8l", 0, 0.2528, 0.3327], ["Rh", "2b", 0, 0.5, 0.5], ["Rh", "4i", 0, 0, 0.1679], ["Rh", "4j", 0.5, 0, 0.3349], ["Pt", "2c", 0.5, 0.5, 0]], "relaxed_in": "r²SCAN", "starting_structure": "a calculated one from the Alexandria database"}, "values": {"unscreened_plasma_energy_of_free_electrons_eV": 6.61, "least_unscreened_plasma_energy_over_polarisations_eV": 6.43, "polarisation_of_plasmon_and_onset": "none, as they are those of the mean ε", "lowest_plasmon_eV": 13.94, "interband_onset_eV": null, "reflectance_percent": {"450 nm": 57, "550 nm": 59, "633 nm": 54, "650 nm": 53}, "permittivity_at_633_nm": {"ε1": 7.2, "ε2": 27}, "dip_in_reflectance": {"wavelength_nm": 720, "reflectance_percent": 51}, "interband_ε2": {"0.5 eV": 40, "0.75 eV": 24, "1 eV": 19, "1.25 eV": 18, "1.5 eV": 17, "2 eV": 28, "3 eV": 18, "5 eV": 13}, "colour_CIELAB": {"L*": 81, "a*": -4, "b*": 1, "C*": 4}, "sunlight_absorbed_by_an_opaque_piece_percent": 36, "daylight_through_a_10_nm_film_percent": 14, "width_of_hyperbolic_range_eV": 0.0, "absorption_of_a_small_sphere_in_water_um2_per_um3": {"400 to 700 nm": 11, "700 to 1350 nm": 6.1}, "mean_interband_ε2_from_800_to_2500_nm": 21}, "ground_state": {"method": "r²SCAN", "program": "dft", "energy_above_hull_meV_per_atom": 14, "magnetic_order": "none"}, "notes_on_the_results": {"notes": ["The free electrons' plasma energy is 6.61 eV (6.9 along a, 6.4 along b and 6.5 along c). The mean ε₁ first rises through zero at 1.55 eV, but with an ε₂ of 18 that is too damped to count as a plasmon. The lowest zero that is sharp, or has little loss, is the plasmon at 13.94 eV.", "Up to 8 eV, the mean ε₂ of the transitions between bands has a local peak of 30 at 2.2 eV. It is already over 1 at 0.3 eV, the lowest energy that is looked at, so no onset is given. A clear window, in which it stays under 1 just above the plasmon, is looked for only where the plasmon lies under 5 eV.", "At 633 nm, by axis, ε is 8.2 + 34i along a, 5.0 + 14i along b and 8.6 + 34i along c. Depending on the polarisation, it reflects 59% along a, 43% along b and 59% along c, a contrast of 16 points.", "Between 0.5 and 5 eV, a small sphere of it in water absorbs with its most prominent peak at 1.54 eV, where its cross-section for each volume is 10 μm² per μm³ and ε is −4.6 + 10i for the polarisation that absorbs most. By 5 eV that cross-section has risen further, to 40. The sphere's plasmon needs ε₁ near −3.5 and a small ε₂.", "From 2.15 eV to 5.19 eV, ε₁ is negative for one polarisation and positive for another, and that is the widest of several such stretches. But to count as hyperbolic it has to be larger in size than ε₂ in both, and no such range is 0.05 eV wide. Within that stretch it comes nearest at 4.04 eV, where ε is −3.6 + 13i along a, 5.0 + 13i along b and −3.2 + 14i along c."]}, "run_times": {"this_property": ["r²SCAN single point with independent-particle optics (12 atoms, 324 k-points, 162-point k-mesh for the optics, 211 bands, k·p interpolation between the k-points): 3.2 min on 4 vCPUs (AMD EPYC)."]}}